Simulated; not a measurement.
{"step": "SiBrI3* → SiI3* + Br*", "face": "HfSi(210)", "about": "Part of a network of reactions for the thermal atomic layer deposition of HfSi on itself. The slab was cut from the crystal at rev-vdW-DF2's lattice (a = 6.878, b = 3.778, c = 5.234 Å), and is 6.0 Å thick, with its lowest 42% of atoms held and Si outermost. In rev-vdW-DF2 it had the lowest surface energy of 39 endings of 9 low-index faces that aren't polar, each in its smallest cell, at chemical potentials midway between those of the film's equilibria with its two neighbouring solids. In rev-vdW-DF2's tests of this slab with Cl, CO and an adatom, a finer k-mesh than the energies' moved an energy of adsorption by up to 0.004 eV (0.2%), a wider cell (where the site was the same) by 0.009 eV (0.5%), and more held layers by 0.07 eV (4.1%), where the percentages are of those energies' mean size.", "method": "Plane-wave PAW DFT in our DFT code. rev-vdW-DF2 made the structures and vibrations, from starts that learned potentials proposed, and r²SCAN+rVV10, optB88-vdW and RPBE are single points on those structures. optB88-vdW is close kin to rev-vdW-DF2, so their agreement shows little, and RPBE has no dispersion, so it binds large fragments too weakly. A star marks what is adsorbed. Each fragment is alone in its cell on a clean face, where a film that grows is crowded and rough. Energies are electronic, with no zero-point energy unless they say so. The slab is Hf24Si24, with its lowest 20 atoms held, in a cell of 1.07 nm² by 22.5 Å, with a dipole correction. Its k-mesh is 2×2 shifted for structures and 3×3 for energies, which are extrapolated from a Gaussian smearing of 0.2 eV. Each energy had a search for lower electronic states. rev-vdW-DF2's also tested for a magnet, and the other methods have spin only where it found one. Wavenumbers are with the slab held still, so by the reduced mass the stretch of a bond to one of its atoms is too low, by up to about half where that atom is much the lighter. Reactants and products are each at their lowest found, and apart, from runs that aren't among those timed here. For a metal complex that any cycle doses, a whole silane, H2, O2, O3 and N2O, that is only among the forms in which it lands from the gas. Free molecules and solids were relaxed in rev-vdW-DF2 too, in cells and meshes of their own, and each method has one cutoff for them and the slab. Atoms count as bonded within 1.22 times the sum of their covalent radii plus 0.1 Å, and hollows of different stacking aren't told apart.", "search": "The learned potential PET-MAD began 18 scans and 40 guesses with the bonds half made, and refined the lowest, which it also tried at 24 other places. Another learned potential climbed from 32 copies of the lowest tops. DFT tried 3 of the lowest paths, and a lower one may exist. Moves between sites and conformers are taken to be faster than the step. One calculator jumped between all these structures, which is the likely cause of any warning on its trajectory's energy.", "known_errors": ["Against 15 barriers of small molecules on Ru, Rh, Ir and NiAl, derived from measurements (three are those of functionals that match molecular beams, one of them RPBE), the mean absolute error was 0.41 eV (46% of the mean size) in rev-vdW-DF2, 0.50 (55%) in r²SCAN+rVV10, 0.35 (39%) in optB88-vdW and 0.16 (18%) in RPBE. On average rev-vdW-DF2 put the 7 from the gas 0.56 eV (77%) too low, the 5 splittings on the surface 0.29 eV (31%) too low and the 3 recombinations 0.28 eV (22%) too high. In rev-vdW-DF2, 29 differences between them of over 0.2 eV (0.87 on average) were 58% off, and 86% had the right sign. So rev-vdW-DF2 missed our pass mark (0.2 eV and 25%, with differences under 50% off and 85% right in sign). RPBE met it. Trends between faces are barely tested. No measured case had a halogen, a precursor or a large ligand, or was on Mo or a silicide.", "A random 162 steps were searched again on PET-MAD alone, about three times as hard and from another seed. In rev-vdW-DF2 its top was over 0.1 eV lower (about 14% of a typical barrier) in 24, and that much higher in 11. Only 10 of the lower ones were converged saddles that lead to the products, and those were at most 0.5 eV lower.", "As a test of the program alone, VASP made r²SCAN+rVV10 single points on the same structures for 1099 steps of smaller fragments without spin. Its barriers differed from our DFT code's by a mean 0.004 eV (0.6% of their mean size), and by at most 0.03."], "outcome": "The top is a saddle that was converged on DFT's forces, with a negative curvature along its mode. DFT relaxations from its two sides gave the structures before and after it. Those could stop at 0.05 eV/Å, so either may be a shelf and no true minimum.", "top_above_the_free_molecule_eV": {"rev-vdW-DF2": -3.28, "r²SCAN+rVV10": -3.08, "optB88-vdW": -3.33, "RPBE": -1.22, "range": "2.11 eV, 77% of their mean size (0.25 eV without RPBE)", "signs": "agree"}, "rates": {"about": "By transition-state theory, at kT/h over the highest in free energy of the top and the two sides, with no tunnelling, diffusion or count of equivalent paths. Where two fragments meet, a constant is per site, and is to be multiplied by both coverages. The adsorbate's atoms vibrate harmonically on a rigid slab, with imaginary modes and those under 50 cm⁻¹ raised to that, which understates the entropy of what is loosely bound.", "°C": [200, 300, 400], "backward": {"rev-vdW-DF2_zero_point_change_to_the_top_eV": -0.01, "rev-vdW-DF2_prefactor_over_the_top_at_300_°C_per_s": "1.1e+12", "log10_rate_constant_per_s": {"rev-vdW-DF2": [6.6, 7.6, 8.2], "r²SCAN+rVV10": [5.5, 6.6, 7.5], "optB88-vdW": [5.3, 6.5, 7.3], "RPBE": [1.6, 3.4, 4.7], "range": [5.0, 4.2, 3.5], "range_without_RPBE": [1.3, 1.1, 0.9]}}}, "in_rev-vdW-DF2": {"apart": {"Br*": "Br to 1 Hf", "SiI3*": "I to 1 Hf (×3); Si to 1 Si"}, "along_the_path": {"before": {"eV_against_the_top_on_the_structures_mesh": 0.0, "parting_Br1–Si2_Å": 2.84, "bonded": "Br to 2 Hf; Si to 1 Si; I to 2 Hf (×2); I to 1 Hf"}, "top": {"eV_against_the_top_on_the_structures_mesh": 0.0, "parting_Br1–Si2_Å": 2.92, "bonded": "Br to 2 Hf; Si to 1 Si; I to 2 Hf (×2); I to 1 Hf"}, "after": {"eV_against_the_top_on_the_structures_mesh": -0.22, "parting_Br1–Si2_Å": 4.27, "bonded": "Br to 1 Hf; Si to 1 Si; I to 2 Hf (×2); I to 1 Hf"}}, "at_the_top": {"bonds_to_the_slab_Å": {"Br1–Hf(s)": [2.74, 3.23], "Si2–Si(s)": [2.42], "I3–Hf(s)": [3.14, 3.2], "I4–Hf(s)": [2.83], "I5–Hf(s)": [3.0, 3.23]}, "own_bonds_Å": {"Si2–I3": 2.83, "Si2–I4": 3.06, "Si2–I5": 2.94}, "bader_charge_e": -1.43, "bader_charges_e": {"Br1": -0.59, "Si2": 0.51, "I3": -0.44, "I4": -0.47, "I5": -0.44}, "work_function_eV": {"clean": 4.4, "with_it": 4.69}, "d_band_centre_of_the_bonded_atoms_when_clean_eV": 1.42, "largest_move_of_a_slab_atom_Å": 0.27, "wavenumbers_cm-1": "11i 28 37 52 53 72 72 79 89 96 103 119 131 169 254", "structure_Å": "Br1 0.00 0.00 1.93; Si2 0.84 -2.78 2.25; I3 2.36 -5.16 2.08; I4 -1.83 -4.23 2.59; I5 3.45 -1.42 2.07; Hf(s) -1.17 -1.11 -0.87; Hf(s) 0.89 1.29 -0.32; Si(s) 0.54 -3.21 -0.11; Hf(s) 1.22 -5.82 -0.84; Hf(s) 3.34 -3.31 -0.26; Hf(s) -1.85 -4.48 -0.22; Hf(s) 3.98 -0.05 -0.80"}}, "notes": ["SiBrI3* has no energy, as it relaxed to SiBrI2* + I*."], "doubts": ["Some of these results are doubtful; see the notes after them."], "notes_on_the_results": {"doubts": ["On PET-MAD the molecule broke as it landed in 76 of 112 tries, so it probably also has a faster way to split than this one."]}, "run_times": ["a search for a fragment's poses with the learned potential PET-MAD (53 atoms): 484 s on 16 vCPUs (Intel Xeon).", "a search for a step's saddles with the learned potential PET-MAD (53 atoms): 674 s on 16 vCPUs (AMD EPYC).", "rev-vdW-DF2 search for a saddle and its ends in our DFT code, with the learned potential PET-MAD choosing the steps, 3 runs (53 atoms): 216 to 1,775 s each on 16 vCPUs (AMD EPYC, Intel Xeon).", "rev-vdW-DF2 relaxation of a slab in our DFT code (48 atoms): 69 s on 16 vCPUs (Intel Xeon).", "rev-vdW-DF2 single point on a slab in our DFT code, with a search for lower electronic states, 3 runs (48 to 53 atoms): 25 to 248 s each on 16 vCPUs (AMD EPYC, Intel Xeon).", "r²SCAN+rVV10 single point on a slab in our DFT code, with a search for lower electronic states, 2 runs (48 to 53 atoms): 90 to 139 s each on 16 vCPUs (AMD EPYC).", "optB88-vdW single point on a slab in our DFT code, with a search for lower electronic states, 2 runs (48 to 53 atoms): 50 to 107 s each on 16 vCPUs (AMD EPYC, Intel Xeon).", "RPBE single point on a slab in our DFT code, with a search for lower electronic states, 2 runs (48 to 53 atoms): 24 to 35 s each on 16 vCPUs (AMD EPYC).", "searches for saddles and their ends with a learned potential, and not DFT (53 atoms): 19 s on one shared H100.", "rev-vdW-DF2 relaxation of a held top in our DFT code, with the learned potential PET-MAD choosing the steps (53 atoms): 104 s on 16 vCPUs (Intel Xeon).", "rev-vdW-DF2 force constants of an adsorbate by finite differences in our DFT code (53 atoms): 369 s on 16 vCPUs (AMD EPYC)."]}